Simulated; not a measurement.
{"series": "Loss of Cl from MO2Cl2 as a radical, in the gas", "what_changes": "the central atom, M", "about": "These values are gathered from the members' own records, and the series may have further members that aren't given here. A pair of members is compared in the methods that have both. The methods disagree on it if two put it in opposite orders, each by more than any stated margin, and it's otherwise too close to tell if one is within that margin. Signs are counted likewise. A percentage is null where the mean size is within the margin. Agreement between methods doesn't show that they're right.", "quantities": [{"quantity": "the reaction's enthalpy at 298 K, in kJ/mol", "methods_and_checks": [{"for": ["CrO2Cl2", "MoO2Cl2", "WO2Cl2"], "about": "Single points, in Gaussian bases, on PBE0-D3(BJ) structures, with shared vibrational and spin–orbit terms. CCSD(T) is in a triple-zeta basis, with MP2's correction to quadruple zeta. A member may never have been made. The check that follows covers only the members that are marked as within it. On 30 measured transition metals' bond enthalpies (nearly all to F, Cl or methyl, and none of them to Zr or Hf), ωB97M-V is off by a mean of 18 kJ/mol (4.8%), and passes the marks that were set beforehand."}, {"for": ["SO2Cl2"], "about": "Single points, in Gaussian bases, on PBE0-D3(BJ) structures, with shared vibrational and spin–orbit terms. CCSD(T) is in a triple-zeta basis, with MP2's correction to quadruple zeta. A member may never have been made. The check that follows covers only the members that are marked as within it. On 36 measured main-group bond enthalpies (nearly all to H, halogens or alkyls, and none of them to Ga or In), ωB97M-V is off by a mean of 10 kJ/mol (3.1%), and passes the marks that were set beforehand."}], "members": [{"member": "CrO2Cl2", "note": "It's within the check. The DFT code warned of CrO2Cl2 in CCSD(T) (failed full ci check), so that method's value is less sure. CCSD(T) is unsure for CrO2Cl, whose T1 diagnostic is 0.045.", "ωB97M-V": 266.9, "PBE0-D3(BJ)": 284.1, "r²SCAN-D4": 332.7, "ωB97M(2)": 347.8, "CCSD(T)": 291.3}, {"member": "MoO2Cl2", "note": "It's within the check.", "ωB97M-V": 401.9, "PBE0-D3(BJ)": 411.9, "r²SCAN-D4": 428.6, "ωB97M(2)": 413.4, "CCSD(T)": 402.4}, {"member": "WO2Cl2", "note": "It's within the check.", "ωB97M-V": 438.9, "PBE0-D3(BJ)": 445.9, "r²SCAN-D4": 457.0, "ωB97M(2)": 447.8, "CCSD(T)": 439.0}, {"member": "SO2Cl2", "ωB97M-V": 253.0, "PBE0-D3(BJ)": 250.9, "r²SCAN-D4": 245.8, "ωB97M(2)": 249.0, "CCSD(T)": 245.4}], "agreement": {"margin": 4.0, "all methods": {"on_each_member's_sign": {"agree": 4, "disagree": 0}, "on_each_pair's_order": {"agree": 6, "disagree": 0}}, "PBE0-D3(BJ) against ωB97M-V": {"on_each_member's_sign": {"agree": 4, "disagree": 0}, "on_each_pair's_order": {"agree": 6, "disagree": 0}, "mean_difference": 8.03, "mean_absolute_difference_as_percent_of_the_mean_size": 2.7, "mean_absolute_difference_in_changes_between_members_as_percent_of_their_mean_size": 8.8}, "r²SCAN-D4 against ωB97M-V": {"on_each_member's_sign": {"agree": 4, "disagree": 0}, "on_each_pair's_order": {"agree": 6, "disagree": 0}, "mean_difference": 25.9, "mean_absolute_difference_as_percent_of_the_mean_size": 8.7, "mean_absolute_difference_in_changes_between_members_as_percent_of_their_mean_size": 32.9}, "ωB97M(2) against ωB97M-V": {"on_each_member's_sign": {"agree": 4, "disagree": 0}, "on_each_pair's_order": {"agree": 6, "disagree": 0}, "mean_difference": 24.3, "mean_absolute_difference_as_percent_of_the_mean_size": 7.7, "mean_absolute_difference_in_changes_between_members_as_percent_of_their_mean_size": 37.1}, "CCSD(T) against ωB97M-V": {"on_each_member's_sign": {"agree": 4, "disagree": 0}, "on_each_pair's_order": {"agree": 6, "disagree": 0}, "mean_difference": 4.35, "mean_absolute_difference_as_percent_of_the_mean_size": 2.4, "mean_absolute_difference_in_changes_between_members_as_percent_of_their_mean_size": 13.9}}}, {"quantity": "the length of the bond that breaks, in Å", "methods_and_checks": ["Relaxed in PBE0-D3(BJ), in the DFT code. On 33 measured gas-phase bond lengths, PBE0-D3(BJ) is off by a mean of 0.009 Å (0.5%), and passes the marks that were set beforehand."], "members": [{"member": "CrO2Cl2", "PBE0-D3(BJ)": 2.103}, {"member": "MoO2Cl2", "PBE0-D3(BJ)": 2.246}, {"member": "WO2Cl2", "PBE0-D3(BJ)": 2.246}, {"member": "SO2Cl2", "PBE0-D3(BJ)": 2.013}]}]}